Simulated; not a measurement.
{"formula": "LiZnN", "space_group": "F-43m", "property": "surface energy and band edges", "of": {"face": "(3 3 1)", "terminations": ["Zn, with N at 0.28 Å beneath it as cut", "Li, with N at 0.28 Å beneath it as cut"]}, "method": {"name": "r²SCAN on a slab", "program": "dft"}, "notes": ["The cut breaks 11.6 Li–N (2.11 Å) and 11.6 Zn–N (2.11 Å) bonds per nm², for the two new faces together.", "The slab's two sides differ, so its energy and stress are their means, and any pair of numbers is in the order of the terminations.", "The slab is bare and stoichiometric. A learned potential (PET-OMat) chose its cut."], "caution": "Some of these results are doubtful; see the notes after them.", "values": {"mean_surface_energy_J_per_m2": null, "ionisation_energy_eV": null, "electron_affinity_eV": null}, "structure": {"cell": {"a": 4.863}, "sites": [["Li", "4a", 0, 0, 0], ["Zn", "4b", 0.5, 0.5, 0.5], ["N", "4c", 0.25, 0.25, 0.25]], "relaxed_in": "r²SCAN", "starting_structure": "a measured one from the Crystallography Open Database", "slab": {"atoms": 45, "thickness_A": 16.7, "surface_cell": {"a": 3.44, "b": 7.69, "gamma": 77.1}}}, "ground_state": {"method": "r²SCAN", "program": "dft", "energy_above_hull_meV_per_atom": 0, "magnetic_order": "none"}, "notes_on_the_results": {"notes": ["As cut, the slab seems to have an electric field inside, from a polar cut or from charge that passes between its sides, and it wasn't relaxed. Another termination of this face needn't have one. Such a field tilts a slab's levels, and makes its energy depend on its thickness. So its figures are unreliable, and none is given as a value.", "The remaining notes are on the crystal's structure and ground state.", "Learned potentials relaxed some other structures of this formula and put them higher, and DFT didn't calculate them, so one may still be lower.", "At its size, the gap in r²SCAN is typically 20 to 40% too narrow, by our tests, and can be under half the real one."], "on_the_method": {"known_error": "None applies, since it gives no value."}}, "run_times": {"this_property": ["The learned potential PET-OMat, first guess at the structure, which DFT may not use (3 atoms): 8 s on 4 vCPUs (Intel Xeon).", "The learned potential PET-OMat, screening and relaxations of candidate slabs, 5 runs (at most 128 atoms): from 35 s (1 face) to 3.1 min (7 faces) on 16 vCPUs (AMD EPYC), summing to 7.5 min.", "r²SCAN single point, 11 runs: from 6 s (3 atoms, 324 k-points) to 2.9 min (3 atoms, 11,520 k-points) on 4 vCPUs (Intel Xeon), summing to 5.8 min.", "r²SCAN single point, 19 runs: from 7 s (30 atoms, 36 k-points, cell with vacuum) to 2.9 min (42 atoms, 256 k-points, cell with vacuum) on 16 vCPUs, summing to 16 min.", "r²SCAN relaxation in a fixed cell (27 atoms, 20 k-points, cell with vacuum, 6 steps): 22 s on 4 vCPUs (Intel Xeon 6975P-C).", "r²SCAN relaxation in a fixed cell, 7 runs (cell with vacuum): from 9 s (36 atoms, 35 k-points, 3 steps) to 2.7 min (84 atoms, 42 k-points, 9 steps) on 16 vCPUs (AMD EPYC), summing to 5.7 min.", "r²SCAN single point with band energies (36 atoms, 54 k-points, bands at 37 k-points, cell with vacuum): 25 s on 16 vCPUs (AMD EPYC).", "r²SCAN single point with band energies, 2 runs (3 atoms, bands at 1 k-point): 5 s (8×8×8 k-mesh) and 5 s (6×6×6 k-mesh) on 4 vCPUs (Intel Xeon).", "HSE06 single point (3 atoms, 8×8×8 k-mesh): 5 s on 16 vCPUs (Intel Xeon).", "HSE06 single point, 3 runs (cell with vacuum): from 30 s (27 atoms, 20 k-points) to 96 s (60 atoms, 12 k-points) on 16 vCPUs (AMD EPYC), summing to 3.0 min.", "Together these used 9.0 vCPU-hours.", "These runs were for 6 cuts of its faces together."]}}